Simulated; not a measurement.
{"formula": "Sr2Al6O11", "space_group": "Pnnm", "property": "vacancy", "of": {"defect": "O vacancy", "site": ["O", "8h", 0.0033, 0.6537, 0.3187], "charge": 0}, "method": {"name": "r²SCAN supercell, relaxed in a fixed cell", "program": "dft", "known_error": "In 25 pure metals the vacancy's energy was 0.3 eV from the measured one on average and up to 1.1 eV off, and O's in twelve oxides 0.8 eV and up to 1.9; no alloy or metallic compound was checked, and of magnetic compounds only two oxides, whose O vacancies were 0.3 and 0.9 eV too high."}, "notes": ["It is in a supercell of 152 atoms that repeats every 9.7 Å.", "In the compound the chemical potential of O is at most its element's, and wherever it is lower, the vacancy costs less by as much.", "Only the neutral defect was calculated, though in a crystal with a gap a charged one may cost less.", "An element's sites are numbered in the order in which the structure lists them.", "The remaining notes are on the crystal's structure and ground state.", "The gap in r²SCAN is typically 20 to 30% too narrow, by our tests."], "structure": {"cell": {"a": 4.883, "b": 21.936, "c": 8.404}, "sites": [["Sr", "4g", 0.0392, 0.1545, 0], ["Sr", "4g", 0.3818, 0.6386, 0], ["Al", "2a", 0, 0, 0], ["Al", "2c", 0, 0.5, 0], ["Al", "4e", 0, 0, 0.3331], ["Al", "8h", 0.0085, 0.4256, 0.321], ["Al", "8h", 0.1191, 0.286, 0.2054], ["O", "4g", 0.062, 0.2966, 0], ["O", "4g", 0.3294, 0.4551, 0], ["O", "4g", 0.3267, 0.0558, 0], ["O", "8h", 0.0033, 0.6537, 0.3187], ["O", "8h", 0.0246, 0.7843, 0.2629], ["O", "8h", 0.1504, 0.9513, 0.163], ["O", "8h", 0.1773, 0.5482, 0.1583]], "relaxed_in": "r²SCAN", "starting_structure": "a measured one from the Crystallography Open Database"}, "values": {"formation_energy_with_its_atom_put_in_its_element_eV": 6.42, "the_same_with_no_atom_moved_eV": 6.82, "element_as": "O₂ molecules", "change_of_net_moment_muB": 0.0}, "ground_state": {"method": "r²SCAN", "program": "dft", "energy_above_hull_meV_per_atom": 0, "magnetic_order": "none"}, "notes_on_the_results": {"notes": ["Of the sites that DFT relaxed, the cheapest is O4.", "Relaxing moves the nearest atoms: 2 Al by 0.20 Å inwards on average. The only distance that shortens by 0.4 Å or more, to under 3.6 Å, is Al–Al, from 3.26 to 2.82 Å.", "The crystal's gap in r²SCAN is 4.93 eV, and the vacancy leaves 2.0 electrons in it, about 1.5 eV above the valence band.", "A learned potential (PET-OMat) gave DFT its first guesses, and looked for other minima only at other sites. Also relaxed: O5, 0.15 eV higher (its largest move is O's 0.18 Å and its highest filled level lies about 1.5 eV above the valence band); O7, 0.43 eV higher (its largest move is Al's 0.24 Å and its highest filled level lies about 2.4 eV above the valence band); O2, 0.81 eV higher (its largest move is Sr's 0.03 Å and its highest filled level lies about 3.2 eV above the valence band). Further sites were relaxed only with that potential, which can't rule out O1, O6 and O3."]}, "run_times": {"this_property": ["Choice of a supercell: 1 s on 16 vCPUs (Intel Xeon).", "The learned potential PET-OMat, relaxations of a supercell with a vacancy (151 atoms, 7 defect positions): 1.8 min on 16 vCPUs (Intel Xeon).", "r²SCAN relaxation in a fixed cell, 5 runs (4 k-points): from 48 s (152 atoms, 6 steps) to 82 s (151 atoms, 8 steps) on 16 vCPUs (AMD EPYC), summing to 5.3 min.", "r²SCAN single point, 15 runs: from 21 s (76 atoms, 24 k-points) to 2.1 min (151 atoms, 12 k-points) on 16 vCPUs (AMD EPYC), summing to 14 min.", "r²SCAN single point (76 atoms, 8 k-points): 43 s on 4 vCPUs (Intel Xeon Platinum 8259CL).", "Together these used 5.7 vCPU-hours.", "Its runs, timed or not, include those on the perfect crystal, but not any shared ones behind its element's energy."]}}